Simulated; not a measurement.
{"formula": "Y2Pt4Zn5", "space_group": "Fmmm", "property": "electric field gradients and quadrupole couplings", "method": {"name": "r²SCAN", "program": "dft", "known_error": "These runs use's own PAW data, which differ from the ground state's."}, "notes": ["The gradients are for atoms at rest. Vzz is the tensor's principal value of largest size. A coupling is the size of eQVzz/h, for the isotope's tabulated quadrupole moment Q (Stone, IAEA, INDC(NDS)-0833, 2021). A site's number counts its element's sites in the structure's order.", "Spin–orbit coupling is left out, which can move the gradients at and beside Pt. In our tests it moved some heavy elements' by next to nothing, and Bi's in Bi₂Se₃ by over half.", "We haven't compared a gradient at Pt with measurement, so the known error doesn't cover it."], "caution": "Some of these results are doubtful; see the notes after them.", "structure": {"cell": {"a": 5.22, "b": 9.23, "c": 16.355}, "sites": [["Y", "8i", 0, 0, 0.3489], ["Pt", "16m", 0, 0.1572, 0.1275], ["Zn", "4a", 0, 0, 0], ["Zn", "8e", 0.25, 0.25, 0], ["Zn", "8f", 0.25, 0.25, 0.25]], "relaxed_in": "r²SCAN", "starting_structure": "a calculated one from the Alexandria database"}, "values": {"sites": {"Y": {"Vzz_1e21_V_per_m2": 15.7, "asymmetry": 0.25}, "Pt": {"Vzz_1e21_V_per_m2": -6.02, "asymmetry": 0.17, "Vzz_axis": "at 29° to its shortest bond (to Zn)"}, "Zn1": {"Vzz_1e21_V_per_m2": 11.0, "asymmetry": 0.37, "isotope": "67Zn", "quadrupole_coupling_size_MHz": 32.4, "highest_NQR_line_MHz": 9.47}, "Zn2": {"Vzz_1e21_V_per_m2": 9.82, "asymmetry": 0.31, "isotope": "67Zn", "quadrupole_coupling_size_MHz": 29.0, "highest_NQR_line_MHz": 8.53}, "Zn3": {"Vzz_1e21_V_per_m2": 5.75, "asymmetry": 0.98, "isotope": "67Zn", "quadrupole_coupling_size_MHz": 17.0, "highest_NQR_line_MHz": 4.5}}}, "ground_state": {"method": "r²SCAN", "program": "dft", "energy_above_hull_meV_per_atom": 54, "magnetic_order": "none"}, "notes_on_the_results": {"notes": ["By Löwdin's projections in the DFT code, Pt's d orbitals hold 9.25 electrons, and dxy + dx²−y² − (dxz + dyz)/2 − dz² is −0.01, with z along the axis of Vzz. These counts move charge from anions to cations, so they compare only between sites with like neighbours, and to about 0.03 electron. A positive imbalance makes Vzz more positive, but uneven p orbitals, which aren't counted, often outweigh it.", "The gradient at Pt is what is left of large parts that cancel.", "At Y, Zn1, Zn2 and Zn3, a coarser mesh of k-points may change the gradient by up to a quarter, or by 0.04 × 10²¹ V/m² where it is small.", "Where the asymmetry is near 1, Vzz's sign and axis say little."]}, "run_times": {"this_property": ["r²SCAN single point with electric field gradients (11 atoms, 1,029 k-points): 64 s on 4 vCPUs (Intel Xeon).", "r²SCAN single point with electric field gradients on a coarser k-mesh as a check (11 atoms, 480 k-points): 50 s on 4 vCPUs (Intel Xeon).", "r²SCAN single point (11 atoms, 480 k-points): 36 s on 4 vCPUs (AMD EPYC).", "Together these used 10 vCPU-minutes."]}}